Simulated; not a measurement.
{"formula": "Mn2Ti3W(PO4)6", "space_group": "R3", "property": "band gap", "method": {"name": "HSE06, without phonons or spin–orbit coupling", "program": "dft", "known_error": "In our tests on 44 magnetic insulators of 3d metals, HSE06 missed the measured gap, mostly an edge of absorption, by 0.7 eV on average, and was usually too wide."}, "notes": ["Spin–orbit coupling, which is left out, may change this gap.", "An atomic sphere holds only a third to three quarters of a 4d or 5d ion's spin.", "Coordinates of k are in the reciprocal axes of the conventional cell.", "The remaining notes are on the crystal's structure and ground state.", "The gap in r²SCAN+U may be too narrow, but a U on Mo or W can also open a gap in a crystal that is really a metal.", "The magnetic orders were compared without spin–orbit coupling, which is strong on W, and can change which is lowest.", "r²SCAN+U can choose the wrong magnetic order, or give one to a crystal that really has none."], "caution": "Some of these results are doubtful; see the notes after them.", "structure": {"cell": {"a": 8.655, "c": 21.036}, "sites": [["Mn", "3a", 0, 0, 0.0006], ["Mn", "3a", 0, 0, 0.4969], ["Ti", "3a", 0, 0, 0.1407], ["Ti", "3a", 0, 0, 0.3503], ["Ti", "3a", 0, 0, 0.645], ["W", "3a", 0, 0, 0.8589], ["P", "9b", 0.0071, 0.2964, 0.2473], ["P", "9b", 0.0397, 0.6707, 0.4149], ["O", "9b", 0.0026, 0.2032, 0.186], ["O", "9b", 0.0224, 0.1959, 0.305], ["O", "9b", 0.0072, 0.8314, 0.4151], ["O", "9b", 0.0245, 0.1959, 0.9257], ["O", "9b", 0.1349, 0.6828, 0.476], ["O", "9b", 0.1519, 0.6763, 0.3568], ["O", "9b", 0.1672, 0.6921, 0.741], ["O", "9b", 0.1708, 0.4872, 0.2443]], "relaxed_in": "r²SCAN+U (U = 1.7 eV on Mn, 1.4 eV on Ti and 3 eV on W)", "starting_structure": "a calculated one from the Materials Project"}, "values": {"band_gap_eV": 1.08, "gap_type": "direct", "valence_top_at": "zone-boundary point k = (0, 0, 1.5)", "conduction_bottom_at": "zone-boundary point k = (0, 0, 1.5)", "least_direct_gap_eV": 1.08, "band_gap_with_spin_orbit_eV": null, "sizes_of_the_largest_moments_within_atomic_spheres_μB": {"Mn": 4.39, "W": 1.41, "Ti": 0.7}}, "ground_state": {"method": "r²SCAN+U", "program": "dft", "energy_above_hull_meV_per_atom": 15, "band_gap_eV": 0.93, "band_gap_with_spin_orbit_eV": 0.93, "magnetic_order": "ferrimagnetic", "kind_of_order_is_decided_in_this_method": false}, "notes_on_the_results": {"notes": ["Both edges belong to the majority spin.", "HSE06 can hold up moments and open a false gap in a compound of a 4d or 5d metal that is really a metal, as many ruthenates and molybdates are.", "HSE06 with spin–orbit coupling isn't set up here for magnets. The change that the coupling makes in r²SCAN+U would leave a gap of 1.08 eV, but what it does to this partly filled shell there needn't hold in HSE06.", "The remaining notes are on the crystal's structure and ground state.", "The lowest calculated mixture of competing phases rests on the fitted energy of W, with which that metal's compounds are usually off by 0.1 eV for each of its atoms, and seldom by over 0.3. Alloys and other metal-rich compounds of W are left out in r²SCAN+U, and one of them might lower the mixture.", "The magnetic order is undecided, since the lowest states are too close to rank with confidence."]}, "run_times": {"this_property": ["HSE06 single point with band energies, 2 runs (36 atoms, 16 k-points, bands at 2 k-points, spin-polarised): 1.7 to 2.2 min each on 16 vCPUs (AMD EPYC).", "PBEsol+U single point, 2 runs (36 atoms, 9 k-points, spin-polarised): 19 to 21 s each on 4 vCPUs (AMD EPYC).", "PBEsol+U search for the lowest filling of the orbitals (36 atoms, 9 k-points, spin-polarised, light settings): 2.1 min on 4 vCPUs (AMD EPYC).", "Together these used 73 vCPU-minutes."]}}